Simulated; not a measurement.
{"formula": "PdGeTe3", "space_group": "C2/m", "property": "band gap under pressure", "method": {"name": "r²SCAN+rVV10, from cells of slightly less and more volume with the shape and atoms relaxed, at 0 K", "program": "dft", "known_error": "In our tests of r²SCAN on nine mostly stiff crystals without moments, the gap's dE/d ln V was on average 1.0 eV from the measured one and its dE/dP 7 meV per GPa, though a soft crystal's error per GPa can be many times that."}, "notes": ["Its molecules, chains or layers are only weakly bound to one another, so the modulus, and any slope per GPa, is rough.", "The slopes leave out spin–orbit coupling, which can change them.", "The remaining notes are on the crystal's structure and ground state.", "Without spin–orbit coupling, a narrow gap in r²SCAN+rVV10 of a compound of Sb, Te, Hg or Tl can be too wide as well as too narrow."], "caution": "The crystal's structure or ground state is in some doubt; see the notes after the results.", "structure": {"cell": {"a": 15.896, "b": 3.938, "c": 9.96, "beta": 104.41}, "sites": [["Pd", "4i", 0.1203, 0, 0.4692], ["Ge", "4i", 0.4112, 0, 0.1941], ["Te", "4i", 0.1322, 0, 0.979], ["Te", "4i", 0.3097, 0, 0.3638], ["Te", "4i", 0.4207, 0, 0.7083]], "relaxed_in": "r²SCAN+rVV10", "starting_structure": "a calculated one from the Alexandria database"}, "values": {"gap_slope_with_pressure_meV_per_GPa": -149, "gap_slope_with_log_volume_eV": 3.11, "least_direct_gap_slope_with_log_volume_eV": 2.74, "hydrostatic_bulk_modulus_GPa": 20.9}, "ground_state": {"method": "r²SCAN+rVV10", "program": "dft", "energy_above_hull_meV_per_atom": 82, "band_gap_eV": 0.28, "band_gap_with_spin_orbit_eV": 0.32, "magnetic_order": "none"}, "notes_on_the_results": {"notes": ["With 1% less and more volume (steps of 0.01 in ln V), and the shape and atoms relaxed, the pressure changes by +0.22 and −0.20 GPa, which is a bulk modulus of 20.9 GPa. Each 1% of volume changes a by 0.42%, b by 0.06% and c by 0.54%, and the angles too.", "The r²SCAN+rVV10 gap changes by −30 meV when squeezed and by +32 meV when stretched, so dE/d ln V is 3.11 eV and dE/dP is −149.0 meV per GPa.", "The least direct gap changes by −26 meV when squeezed and by +29 meV when stretched, so its dE/d ln V is 2.74 eV and its dE/dP is −131.3 meV per GPa.", "The remaining notes are on the crystal's structure and ground state.", "The crystal's relaxation moved far from the starting structure."]}, "run_times": {"this_property": ["r²SCAN+rVV10 relaxation in a fixed cell, 9 runs (10 atoms, 120 k-points): from 14 s (1 step) to 48 s (6 steps) on 16 vCPUs (Intel Xeon), summing to 4.5 min.", "r²SCAN+rVV10 single point with band energies, 3 runs (10 atoms, 96 k-points, bands at 144 k-points): 20 to 27 s each on 16 vCPUs (Intel Xeon), summing to 73 s.", "Together these used 92 vCPU-minutes."]}}